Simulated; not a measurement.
{"formula": "GeSi3", "space_group": "P-4m2", "property": "barrier to an atom's migration", "of": {"atom": "Si", "mechanism": "vacancy", "path": "the easiest"}, "method": {"name": "r²SCAN in a supercell, on paths from nudged elastic bands in the learned potential PET-MAD", "program": "The DFT code, with UPET 0.3.1 and ASE 3.30 for the paths", "known_error": "Neutral vacancies in crystals with a gap weren't tested against measurements, but plain r²SCAN missed 15 measured barriers of other vacancies by 0.12 eV on average."}, "notes": ["The barrier is the least energy, above the lowest form of one isolated vacancy, at which the hops that were found join into an endless path. The energy to make the vacancy, its binding to other defects, and zero-point motion are left out.", "The supercell has 64 atoms and repeats every 11.0 Å, with the crystal's lattice held. The supercell is neutral, but its vacancy may pass charge to the crystal's bands, and a real one may be charged.", "The potential's own values and the size corrections come from structures that the learned potential PET-MAD relaxed and DFT didn't. The potential was trained on r²SCAN.", "Each energy has its own size correction, for the strain between the defect and its periodic copies, which the potential finds in a cell of 320 atoms.", "For such a defect a potential can be much farther from DFT than for a simple ion in a salt.", "An element's sites are numbered in the order in which the structure lists them.", "Fixed settings of the search for hops, unless a run says otherwise: BFGS relaxes the defect's forms to 0.015 eV/Å or for 150 steps, whichever comes first. A band starts with 5 to 9 images between its ends, and has springs of 1 eV/Å² and the improved tangent. FIRE moves it to 0.3 eV/Å or for 25 steps, and then, with its top image climbing and looser limits for the others, to 0.04 eV/Å or for 80 steps. A band that passes a resting place is split there. A top image that hasn't settled is then moved on its own, by BFGS. A hop is given up if its ends relax to other places, if over 0.12 eV/Å is left on its top image, or if an atom jumps over 2.2 Å between images. In a larger cell BFGS relaxes each form and saddle to 0.01 eV/Å or for 110 steps, with a saddle kept from moving along its band. Any band still running 120 minutes into the search is stopped, and so is any relaxation at 180 minutes.", "Fixed settings of DFT's correction of a hop: it takes up to 10 quasi-Newton steps, which start from the potential's force constants and move no atom over 0.2 Å. They end once the next is predicted to change the energy by under 0.02 eV, or 0.06 after the last that is allowed, and that change is added. A saddle whose first forces reach 0.15 eV/Å (rms) is also tested by a step off it, if any step is left."], "caution": "Some of these results are doubtful; see the notes after them.", "structure": {"cell": {"a": 3.885, "c": 5.493}, "sites": [["Ge", "1a", 0, 0, 0], ["Si", "1c", 0.5, 0.5, 0.5], ["Si", "2g", 0, 0.5, 0.2549]], "relaxed_in": "r²SCAN", "starting_structure": "an ordered model of a disordered alloy, made by putting other elements into a structure from the Materials Project or the Crystallography Open Database and relaxing it with the learned potential PET-OMat"}, "values": {"barrier_eV": 0.34, "path_crosses_the_crystal": "in the ab plane", "hops_calculated_in_DFT": [{"between": "Si2 and Si1", "length_Å": 2.36, "direction": "along ⟨201⟩", "saddle_above_the_lowest_form_eV": 0.34}], "energy_above_the_lowest_form_eV": {"Si2": 0.0, "Si1": 0.33}, "size_correction_in_the_barrier_eV": -0.03, "by_the_learned_potential_alone": {"barrier_eV": 0.27, "energies_along_the_limiting_hop_without_size_correction_eV": [0.0, 0.05, 0.11, 0.16, 0.25, 0.3, 0.31]}}, "ground_state": {"method": "r²SCAN", "program": "dft", "energy_above_hull_meV_per_atom": 8, "magnetic_order": "none"}, "notes_on_the_results": {"notes": ["As the potential relaxes it, without DFT, the vacancy is lowest at Si2. It is 0.27 eV higher at Si1.", "In the potential the limiting hop only rises, with no saddle, so its top is the vacancy at its upper end.", "The supercell's net moment is 0.2 μB with the vacancy at rest, and 0.0 at the saddle. Each was started from one pattern of spins, and other states of the spins or orbitals, which weren't searched, could shift the barrier.", "On the potential's vacancy and saddle, r²SCAN found forces of 0.11 eV/Å (rms). Relaxing them in r²SCAN moved atoms by up to 0.11 Å. That took 2 steps for the vacancy and 1 step for the saddle.", "Joining hops into one network in all three directions takes 2.14 eV, by a calculation that rests partly on structures which only the potential relaxed.", "In the supercell the potential has 0.31 eV for the saddle that limits its own easiest path, and on the same structures, with no atom moved, a second potential, PET-OMat, has 0.29 eV.", "The search follows a limited number of forms and hops, and can miss a lower path. Of 12 candidate hops, 6 were followed to a saddle.", "The remaining notes are on the crystal's structure and ground state.", "At its size, the gap in r²SCAN is typically 20 to 40% too narrow, by our tests, and can be under half the real one."]}, "run_times": {"this_property": ["The learned potential PET-MAD, relaxations and nudged elastic bands for a vacancy's hops (63 atoms, at least 6 paths, minima and saddles relaxed again with 319 atoms): 4.0 min on 16 vCPUs (Intel Xeon).", "The learned potential PET-MAD, finite-difference Hessian to precondition DFT's steps, 3 runs (63 atoms): 46 to 58 s each on 4 vCPUs (AMD EPYC), summing to 2.5 min.", "r²SCAN single point, 7 runs (63 atoms, 9 k-points, spin-polarised): 30 to 46 s each on 16 vCPUs (AMD EPYC), summing to 4.4 min.", "Together these used 2.4 vCPU-hours."]}}